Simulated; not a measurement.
{"formula": "Rb3LiCe2S6", "space_group": "C2/m", "property": "band gap", "method": {"name": "HSE06, without phonons or spin–orbit coupling, but for the values that name the coupling", "program": "dft", "known_error": "In our three tests on gaps that end in an empty f level, HSE06 without spin–orbit coupling lay 0 to 1.1 eV above the measured optical gap."}, "notes": ["HSE06's band edges were sought on its k-mesh, at points where the ground state's bands lie at or near their edges, and where its own levels pointed to a narrower gap. So a place that symmetry doesn't fix is usually taken from those bands, and is only rough.", "Coordinates of k are in the reciprocal axes of the conventional cell.", "The remaining notes are on the crystal's structure and ground state.", "r²SCAN leaves the 4f electron of trivalent Ce at the Fermi level, which can make an insulator a metal. A partly filled 4f shell has several states in r²SCAN, and a calculation can end in one that is up to 0.1 eV per atom above the lowest."], "caution": "The crystal's structure or ground state is in some doubt; see the notes after the results.", "values": {"band_gap_eV": 2.46, "gap_type": "indirect", "valence_top_at": "near k = (0.39, 0.39, −0.19)", "conduction_bottom_at": "zone-boundary point k = (0, 0, 0.5)", "least_direct_gap_eV": 2.54, "least_direct_gap_at": "near k = (0, 0.67, 0.5)", "band_gap_with_spin_orbit_eV": 2.38}, "structure": {"cell": {"a": 7.09, "b": 12.303, "c": 7.892, "beta": 107.17}, "sites": [["Rb", "2a", 0, 0, 0], ["Rb", "4g", 0, 0.342, 0], ["Li", "2d", 0, 0.5, 0.5], ["Ce", "4h", 0, 0.1672, 0.5], ["S", "4i", 0.2181, 0, 0.6889], ["S", "8j", 0.2391, 0.3254, 0.6953]], "relaxed_in": "r²SCAN+rVV10", "starting_structure": "a calculated one from the Alexandria database"}, "ground_state": {"method": "r²SCAN+rVV10", "program": "dft", "energy_above_hull_meV_per_atom": 23, "band_gap_eV": 1.52, "magnetic_order": "none"}, "notes_on_the_results": {"notes": ["The gap with spin–orbit coupling is HSE06's, less the 0.08 eV that the coupling takes from the gap in r²SCAN on this structure.", "The remaining notes are on the crystal's structure and ground state.", "Its Ce comes out tetravalent, with no moment, which is doubtful in a compound without N, O, F or Cl: in our tests Ce was trivalent in all 30 such compounds that had a gap and a measured structure, though most of their formulas ask for that. So the real crystal, if it exists, may have moments on Ce, and then a narrower gap or none, whatever the method's usual error."]}, "run_times": {"this_property": ["HSE06 single point with band energies (12 atoms, 30 k-points, bands at 7 k-points): 67 s on 16 vCPUs (AMD EPYC).", "r²SCAN single point, 2 runs (12 atoms): 8 s (30 k-points) and 20 s (120 k-points) on 4 vCPUs (Intel Xeon).", "r²SCAN single point with band energies, 2 runs (12 atoms, 30 k-points): 4 s (bands at 59 k-points) and 9 s (bands at 78 k-points) on 16 vCPUs.", "r²SCAN single point with band energies (12 atoms, 30 k-points, bands at 17 k-points): 12 s on 4 vCPUs (Intel Xeon).", "r²SCAN+SOC single point with band energies (12 atoms, 30 k-points, with a search for the band edges over many further k-points): 17 s on 16 vCPUs (Intel Xeon).", "Together these used 29 vCPU-minutes.", "Of these, the runs added for a study of the band edges with spin–orbit coupling (methods run: r²SCAN, r²SCAN+SOC) used 11 vCPU-minutes.", "A calculation may also rest on runs that weren't added for it."]}}